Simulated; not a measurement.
{"formula": "CrFeNi2", "space_group": "P4/mmm", "property": "magnetic ground state among collinear orders", "method": {"name": "r²SCAN", "program": "dft", "known_error": "On metals of V to Ni other than oxides and halides in our tests, it told rightly whether a magnet has a net moment or is an antiferromagnet in 82 of 96, made strong magnets' net moments 14% too large on average, and gave moments to 13 of 22 that have no magnetic order. Its competing phases and elements may have used any of our builds. Put on one zero, their energies agreed within 0.13 meV per atom in nine of ten, but about one magnetic run in fifty ended in another state."}, "notes": ["The moments are spins alone, and a site's is that within a sphere whose radius is about 0.4 of its atom's shortest bond.", "r²SCAN puts the magnetic metals Cr, Fe and Co too low in energy beside many of their compounds, so one that has been made can seem unstable, most of all where that element is among its competing phases.", "Plain r²SCAN's moments in the antiferromagnetic metals that we tested were about right where the measured ones are large, but 1 to 2 μB too high where those are about 2 μB or less. Plain r²SCAN also gives moments, small or large, to many metals that have no magnetic order."], "caution": "Some of these results are doubtful; see the notes after them.", "structure": {"cell": {"a": 2.508, "c": 7.24}, "sites": [["Cr", "1a", 0, 0, 0], ["Fe", "1b", 0, 0, 0.5], ["Ni", "2h", 0.5, 0.5, 0.2559]], "relaxed_in": "r²SCAN", "starting_structure": "a calculated one from the Alexandria database"}, "values": {"magnetic_order": "antiferromagnetic", "kind_of_order_is_decided_in_this_method": true, "net_moment_μB_per_formula_unit": 0.0, "site_moments_μB": {"Cr": [2.52, -2.52], "Fe": [2.93, -2.93], "Ni": [0.56, -0.56]}, "list_of_orders": [{"order": "the ground state's order (spins opposed in all of the Cr–Cr pairs at 2.51 Å, none of the Fe–Fe pairs at 2.51 Å and half of the Cr–Fe pairs at 3.62 Å)", "energy_meV_per_magnetic_atom": -112}, {"order": "spins opposed in all of the Cr–Cr pairs at 2.51 Å, all of the Fe–Fe pairs at 2.51 Å and none of the Cr–Fe pairs at 3.62 Å", "energy_meV_per_magnetic_atom": -50}, {"order": "spins opposed in all of the Cr–Cr pairs at 2.51 Å, all of the Fe–Fe pairs at 2.51 Å and all of the Cr–Fe pairs at 3.62 Å", "energy_meV_per_magnetic_atom": -6.2}, {"order": "parallel spins (0.5 μB on Cr)", "energy_meV_per_magnetic_atom": 0}]}, "ground_state": {"method": "r²SCAN", "program": "dft", "energy_above_hull_meV_per_atom": 61}, "notes_on_the_results": {"notes": ["By their coarse meshes of k-points, the list's energies can be several meV off.", "Spins are opposed in all of the Cr–Cr pairs at 2.51 Å and in none of the Fe–Fe pairs at 2.51 Å.", "This is the lowest state found from 26 collinear starts. The list's distances and energies, per Cr or Fe or Ni atom, are from rougher runs with fewer k-points, on one structure close to the final one. With the two compared states relaxed and with the full k-points, this state lies 96 meV per Cr or Fe or Ni atom below parallel spins. The list leaves out further states, from +12.9 up.", "In its magnetic order, a distortion shifts atoms by up to 0.05 Å, which is averaged out in the structure that is given."]}}